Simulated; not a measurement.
{"formula": "Ti3MnNi2Ga3", "space_group": "P-62m", "property": "relaxed structure and formation energy", "method": {"name": "r²SCAN", "program": "dft", "known_error": "On magnetic metals in our tests, it missed measured formation enthalpies by 0.08 eV per atom and volumes by 2% on average. Its competing phases and elements may have used any of our builds. Put on one zero, their energies agreed within 0.13 meV per atom in nine of ten, but about one magnetic run in fifty ended in another state."}, "notes": ["A learned potential took the relaxation's first steps, and DFT finished it. No distortion of lower symmetry was looked for, except any that an order of spins or orbitals brings, so the crystal may be unstable against one.", "The hull is built from a list of measured and predicted phases of these elements, in the same method. Most of those were relaxed by a learned potential and then loosely by DFT, which in a few left the potential's cell as it was.", "In our tests the cohesive energies of 22 transition metals missed by 0.4 eV per atom on average, and a compound carries its elements' errors in proportion.", "The states at the Fermi level are averaged over about 0.1 eV.", "Our list of phases has no other structure of this formula, so none was compared."], "caution": "Some of these results are doubtful; see the notes after them.", "structure": {"cell": {"a": 7.01, "c": 2.905}, "sites": [["Ti", "3f", 0.2743, 0, 0], ["Mn", "1b", 0, 0, 0.5], ["Ni", "2c", "1/3", "2/3", 0], ["Ga", "3g", 0.6207, 0, 0.5]], "relaxed_in": "r²SCAN", "before_relaxation": {"source": "a calculated one from the Alexandria database", "space_group": "P-62m", "cell": {"a": 7.064, "c": 2.934}, "sites": [["Ti", "3f", 0.2734, 0, 0], ["Mn", "1b", 0, 0, 0.5], ["Ni", "2c", "1/3", "2/3", 0], ["Ga", "3g", 0.6203, 0, 0.5]]}}, "values": {"formation_energy_eV_per_atom": -0.369, "energy_above_hull_meV_per_atom": 145, "cohesive_energy_eV_per_atom": 4.27, "band_gap_eV": 0.0, "states_at_fermi_level_per_eV_per_atom": 0.62, "unenhanced_sommerfeld_coefficient_mJ_per_K2_per_mol_of_atoms": 1.45, "density_g_per_cm3": 7.05, "volume_Å3_per_atom": 13.73, "magnetic_order": "ferrimagnetic", "kind_of_order_is_decided_in_this_method": false, "net_moment_μB_per_formula_unit": 0.69, "dimensions_of_bonding": 3, "is_polar": false, "nearest_neighbours_Å": {"Ti–Mn": 2.41, "Ti–Ni": 2.57, "Ni–Ga": 2.63}, "neighbours": {"Ti": "2 Mn at 2.41 Å, 2 Ni at 2.57 Å, 6 Ga (4 at 2.79 and 2 at 2.83 Å) and 2 Ti at 2.90 Å", "Mn": "6 Ti at 2.41 Å, 3 Ga at 2.66 Å and 2 Mn at 2.90 Å", "Ni": "3 Ti at 2.57 Å, 6 Ga at 2.63 Å and 2 Ni at 2.90 Å", "Ga": "4 Ni at 2.63 Å, 1 Mn at 2.66 Å, 6 Ti (4 at 2.79 and 2 at 2.83 Å) and 2 Ga at 2.90 Å"}, "lowest_mixture_of_other_formulas": [{"formula": "TiNiGa", "space_group": "P-62m", "share_of_atoms": 0.667, "formation_energy_eV_per_atom": -0.58, "structure_is_from": "the Materials Project"}, {"formula": "Ti4MnGa3", "space_group": "I4/mcm", "share_of_atoms": 0.222, "formation_energy_eV_per_atom": -0.485, "structure_is_from": "our own calculations"}, {"formula": "Mn3Ga", "space_group": "I4/mmm", "share_of_atoms": 0.111, "formation_energy_eV_per_atom": -0.172, "structure_is_from": "the Materials Project"}], "energy_above_that_mixture_meV_per_atom": 145}, "notes_on_the_results": {"notes": ["The formation energy is relative to ω-Ti (lower in r²SCAN than its usual form), antiferromagnetic δ-Mn (lower in r²SCAN than its usual form), ferromagnetic fcc Ni and α-Ga.", "The magnetic order is undecided, since the lowest states are too close to rank with confidence. DFT often gives a metal weak moments that the real one lacks, so this one's may not be real."]}, "run_times": {"relaxation_and_ground_state": ["The learned potential PET-OMat, first guess at the structure, which DFT may not use (9 atoms): 11 s on 4 vCPUs (Intel Xeon).", "r²SCAN single point, 9 runs (9 atoms): from 19 s (128 k-points, spin-polarised) to 83 s (833 k-points, spin-polarised) on 4 vCPUs (Intel Xeon), summing to 6.7 min.", "r²SCAN single point, 7 runs (18 atoms, spin-polarised, light settings): from 10 s (252 k-points) to 2.0 min (324 k-points) on 16 vCPUs, summing to 8.3 min.", "r²SCAN relaxation, 3 runs (9 atoms, spin-polarised): from 42 s to 58 s (both of those: 300 k-points, 8 steps) on 16 vCPUs (Intel Xeon), summing to 2.6 min.", "r²SCAN single point, 4 runs (9 atoms, spin-polarised, light settings): from 2.7 min (351 k-points) to 6.9 min (648 k-points) on 4 vCPUs (Intel Xeon), summing to 16 min.", "r²SCAN single point, 2 runs (18 atoms, spin-polarised, light settings): 4.2 min (189 k-points) and 7.2 min (324 k-points) on 16 vCPUs.", "r²SCAN single point with band energies (9 atoms, 833 k-points, bands at 186 k-points, spin-polarised): 16 s on 16 vCPUs (AMD EPYC).", "Together these used 7.5 vCPU-hours."]}}